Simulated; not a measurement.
{"formula": "CoP", "space_group": "Pnma", "property": "the elastic constants, and the bulk, shear and Young's moduli", "method": {"name": "small strains, starting from the crystal as relaxed in PBE+D3", "program": "our DFT code", "run_in": "PBE+D3", "as_run": ["Our DFT code strained the relaxed crystal, in PBE+D3."], "in_general": "The cell is strained slightly along each independent direction, its atoms are relaxed, and the elastic constants are read from the stresses, in the ground state's own method and magnetic order. The moduli are Hill's means for a dense polycrystal at 0 K. They say how a perfect crystal gives at first, and nothing of when it yields or breaks. Our DFT code, VASP or ABINIT gives the forces and stresses, and our own scripts fit the constants to them. Outside our DFT code they also relax the atoms, and they correct VASP's stress for its cutoff."}, "notes": ["Our DFT code strained the relaxed crystal, in PBE+D3."], "values": {"bulk_modulus_in_GPa": 216, "shear_modulus_in_GPa": 121, "Young's_modulus_in_GPa": 307}, "structure": {"cell": {"a": 5.01, "b": 3.227, "c": 5.477}, "sites": [["Co", "4c", 0.0021, 0.25, 0.1952], ["P", "4c", 0.1893, 0.25, 0.582]], "relaxed_in": "PBE+D3", "starting_structure": "a measured one from the Crystallography Open Database"}, "notes_on_the_results": {"notes": ["Elastic constants in GPa (atoms relaxed under strains of about 2%, x along a and y in the plane of a and b): C₁₁ = 387, C₁₂ = 155, C₁₃ = 128, C₂₂ = 324, C₂₃ = 159, C₃₃ = 354, C₄₄ = 126, C₅₅ = 151, C₆₆ = 134.", "A polycrystal, by Hill's mean: bulk modulus 216 GPa, shear modulus 121 GPa, Young's modulus 307 GPa, Poisson's ratio 0.26."]}, "run_times": {"this_calculation": ["Our DFT code, PBE+D3 relaxation in a fixed cell for the elastic constants, 6 runs (8 atoms, 3,822 k-points): from 55 s (6 steps) to 2.2 min (5 steps) on 16 vCPUs, summing to 7.4 min."]}}